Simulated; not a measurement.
{"formula": "Cs4K3NaBr8", "space_group": "R-3m", "property": "relaxed structure and formation energy", "method": {"name": "r²SCAN+rVV10", "program": "dft"}, "notes": ["A learned potential took the relaxation's first steps, and DFT finished it. No distortion of lower symmetry was looked for, except any that an order of spins or orbitals brings, so the crystal may be unstable against one.", "The hull is built from a list of measured and predicted phases of these elements, in the same method. Most of those were relaxed by a learned potential and then loosely by DFT, which in a few left the potential's cell as it was.", "A label such as Cs1 counts that element's sites, in the structure's order.", "The formation energy is relative to bcc Cs, bcc K, bcc Na and solid Br₂.", "Our list of phases has no other structure of this formula, so none was compared.", "The gap of a halide in r²SCAN+rVV10 is typically 25 to 35% too narrow, by our tests."], "caution": "Some of these results are doubtful; see the notes after them.", "values": {"formation_energy_eV_per_atom": -1.952, "energy_above_hull_meV_per_atom": 45, "cohesive_energy_eV_per_atom": 3.13, "band_gap_eV": 4.75, "density_g_per_cm3": 3.46, "volume_Å3_per_atom": 39.28, "magnetic_order": "none", "dimensions_of_bonding": 3, "is_polar": false, "nearest_neighbours_Å": {"Na–Br": 3.15, "K–Br": 3.27, "Cs–Br": 3.54}, "neighbours": {"Cs1": "6 Br at 3.66 Å [CsBr₆ octahedron, angles 85 to 95°]", "Cs2": "6 Br at 3.54 Å [CsBr₆ octahedron, angles 81 to 99°]", "K": "6 Br (2 at 3.27 and 4 at 3.28 Å) [KBr₆ octahedron, angles 83 to 97°]", "Na": "6 Br at 3.15 Å [NaBr₆ octahedron, angles 87 to 93°]", "Br1": "3 K at 3.27 Å and 3 Cs at 3.54 Å", "Br2": "1 Na at 3.15 Å, 2 K at 3.28 Å and 3 Cs (2 at 3.54 and 1 at 3.66 Å)"}, "lowest_mixture_of_other_formulas": [{"formula": "CsBr", "space_group": "Pm-3m", "share_of_atoms": 0.5, "formation_energy_eV_per_atom": -2.06, "structure_is_from": "the Materials Project"}, {"formula": "KBr", "space_group": "Fm-3m", "share_of_atoms": 0.375, "formation_energy_eV_per_atom": -1.979, "structure_is_from": "the Materials Project"}, {"formula": "NaBr", "space_group": "Fm-3m", "share_of_atoms": 0.125, "formation_energy_eV_per_atom": -1.8, "structure_is_from": "the Materials Project"}], "energy_above_that_mixture_meV_per_atom": 45}, "structure": {"cell": {"a": 9.511, "c": 24.071}, "sites": [["Cs", "3a", 0, 0, 0], ["Cs", "9e", 0.5, 0, 0], ["K", "9d", 0.5, 0, 0.5], ["Na", "3b", 0, 0, 0.5], ["Br", "6c", 0, 0, 0.2402], ["Br", "18h", 0.1607, 0.8393, 0.5713]], "relaxed_in": "r²SCAN+rVV10", "before_relaxation": {"source": "a calculated one from the Alexandria database", "space_group": "R-3m", "cell": {"a": 9.811, "c": 24.241}, "sites": [["Cs", "3a", 0, 0, 0], ["Cs", "9e", 0.5, 0, 0], ["K", "9d", 0.5, 0, 0.5], ["Na", "3b", 0, 0, 0.5], ["Br", "6c", 0, 0, 0.2409], ["Br", "18h", 0.161, 0.839, 0.5722]]}}, "notes_on_the_results": {"notes": ["No moments survive from a start with parallel spins.", "Whether the band gap is direct is left open, since the calculated cell is nearly 4 copies of a smaller one, whose bands it folds together."], "on_the_method": {"known_error": "On compounds with a large volume per atom in our tests, it missed measured formation enthalpies by 0.06 eV per atom and volumes by 1.7% on average. Its competing phases and elements may have used any of our builds. Put on one zero, their energies agreed within 0.13 meV per atom in nine of ten, but about one magnetic run in fifty ended in another state."}}, "run_times": {"relaxation_and_ground_state": ["The learned potential PET-MAD, first guess at the structure, which DFT may not use (16 atoms): 12 s on 4 vCPUs (AMD EPYC).", "r²SCAN+rVV10 single point (16 atoms, 16 k-points, spin-polarised): 13 s on 4 vCPUs (AMD EPYC).", "r²SCAN+rVV10 relaxation, 2 runs (16 atoms): 5 s (4×4×4 k-mesh, 2 steps) and 12 s (16 k-points, 5 steps) on 16 vCPUs.", "r²SCAN+rVV10 single point with band energies (16 atoms, 16 k-points, bands at 26 k-points): 10 s on 16 vCPUs (Intel Xeon).", "r²SCAN+rVV10 single point with band energies (16 atoms, 16 k-points, bands at 3 k-points): 7 s on 4 vCPUs (AMD EPYC).", "Together these used 9.3 vCPU-minutes."]}}